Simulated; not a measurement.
{"series": "Crystals of Zr with 2 ligands bound by 1 Cl, 1 ligand bound by 10 C", "what_changes": "the ligands, or the crystal's form", "about": "These values are gathered from the members' own records, and the series may have further members that aren't given here. A pair of members is compared in the methods that have both. The methods disagree on it if two put it in opposite orders, each by more than any stated margin, and it's otherwise too close to tell if one is within that margin. Signs are counted likewise. A percentage is null where the mean size is within the margin. Agreement between methods doesn't show that they're right.", "quantities": [{"quantity": "the static energy of sublimation, in kJ/mol", "methods_and_checks": ["Plane-wave PAW DFT in VASP 6.6.1, at 520 eV, without spin–orbit coupling. rev-vdW-DF2 relaxed the crystal, with its cell and in its starting symmetry unless a mode at Γ proved clearly unstable, and the free molecule. r²SCAN-D4, r²SCAN+rVV10 and, in all but the dearest crystals, PBE0-D4 are single points on those structures. The compound is taken to stay this crystal and to evaporate whole: melting, other crystal forms, the loss of a ligand and decomposition weren't calculated, so a value doesn't show that it can be sublimed. In a check against measurements, rev-vdW-DF2 met our marks for enthalpies and temperatures, but missed our mark for changes between like compounds. They're mostly halides, carbonyls, cyclopentadienyls and β-diketonates, with no amide or alkoxide. Some vibrations, single points and gases' shapes were redone after its first scores. On 69 measured crystals the enthalpy's mean error was 13% in rev-vdW-DF2, 13% in r²SCAN-D4, 19% in r²SCAN+rVV10 and 11% in PBE0-D4, with biases of +8%, +3%, +17% and +3%. Part of that is the measurements', as two of one compound differ by 13% on average, in the 39 that have several. In rev-vdW-DF2 the change between 92 like pairs was off by 14 kJ/mol (81% of its mean size), with the right sign in 40 of the 53 changes of 10 kJ/mol or more. On 29, the kelvins at which a measured pressure is reached were off by 8%, 12%, 8% and 12%, in that order of methods, and the pressures by a mean 1.0, 1.6, 1.0 and 1.7 powers of ten. For the 16 metal-organics, hypothetical packings included, log10 of the calculated pressure over the measured one averaged +1.2, +1.9, +0.1 and +2.4, and 9 M(acac)3's entropies of sublimation were 12 to 20% too high, which r²SCAN+rVV10's high enthalpies offset. Hypothetical packings were off by 24% in 25 enthalpies and 15% in 6 temperatures, in rev-vdW-DF2. The worst temperature, ZrBr4's, was off by -44%."], "members": [{"member": "Zr(C14H14)Cl2 (C14H14 is c1c[cH-]c(C2CCC2c2ccc[cH-]2)c1) in P2_1/c, COD 4067414", "rev-vdW-DF2": 128.8, "r²SCAN-D4": 109.9, "r²SCAN+rVV10": 130.9, "PBE0-D4": 111.1}, {"member": "Zr(C16H22Si)Cl2 (C16H22Si is CC(C)(C)c1c[cH-]c([Si](C)(C)c2ccc[cH-]2)c1) in P2_1/c, COD 4112250", "rev-vdW-DF2": 129.7, "r²SCAN-D4": 110.8, "r²SCAN+rVV10": 130.8, "PBE0-D4": 112.9}], "agreement": {"margin": 2.0, "all methods": {"on_each_member's_sign": {"agree": 2, "disagree": 0}, "on_each_pair's_order": {"agree": 0, "disagree": 0, "too_close_to_tell": 1}}, "r²SCAN-D4 against rev-vdW-DF2": {"on_each_member's_sign": {"agree": 2, "disagree": 0}, "on_each_pair's_order": {"agree": 0, "disagree": 0, "too_close_to_tell": 1}, "mean_difference": -18.9, "mean_absolute_difference_as_percent_of_the_mean_size": 14.6, "mean_absolute_difference_in_changes_between_members_as_percent_of_their_mean_size": null}, "r²SCAN+rVV10 against rev-vdW-DF2": {"on_each_member's_sign": {"agree": 2, "disagree": 0}, "on_each_pair's_order": {"agree": 0, "disagree": 0, "too_close_to_tell": 1}, "mean_difference": 1.6, "mean_absolute_difference_as_percent_of_the_mean_size": 1.2, "mean_absolute_difference_in_changes_between_members_as_percent_of_their_mean_size": null}, "PBE0-D4 against rev-vdW-DF2": {"on_each_member's_sign": {"agree": 2, "disagree": 0}, "on_each_pair's_order": {"agree": 0, "disagree": 0, "too_close_to_tell": 1}, "mean_difference": -17.2, "mean_absolute_difference_as_percent_of_the_mean_size": 13.3, "mean_absolute_difference_in_changes_between_members_as_percent_of_their_mean_size": null}}}]}